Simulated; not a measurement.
{"step": "NH2* + O* → NH* + OH*", "face": "NiAl(100)", "about": "Part of a network of reactions for the thermal atomic layer deposition of NiAl on itself. The slab was cut from the crystal at rev-vdW-DF2's lattice (a = 2.881 Å), and is 8.6 Å thick, with its lowest 57% of atoms held and Al outermost. In rev-vdW-DF2 its surface energy is 26% above that of the lowest face that was tried, (110), at chemical potentials midway between those of the film's equilibria with its two neighbouring solids. In rev-vdW-DF2's tests of this slab with Cl, CO and an adatom, a finer k-mesh than the energies' moved an energy of adsorption by up to 0.02 eV (1.4%), a wider cell (where the site was the same) by 0.007 eV (0.4%), and more held layers by 0.03 eV (1.9%), where the percentages are of those energies' mean size.", "method": "Plane-wave PAW DFT in our DFT code. rev-vdW-DF2 made the structures and vibrations, from starts that learned potentials proposed, and r²SCAN+rVV10, optB88-vdW and RPBE are single points on those structures. optB88-vdW is close kin to rev-vdW-DF2, so their agreement shows little, and RPBE has no dispersion, so it binds large fragments too weakly. A star marks what is adsorbed. Each fragment is alone in its cell on a clean face, where a film that grows is crowded and rough. Energies are electronic, with no zero-point energy unless they say so. The slab is Al48Ni36, with its lowest 48 atoms held, in a cell of 1.00 nm² by 25 Å, with a dipole correction. Its k-mesh is 2×2 shifted for structures and 3×3 shifted for energies, which are extrapolated from a Gaussian smearing of 0.2 eV. Each energy had a search for lower electronic states. rev-vdW-DF2's also tested for a magnet, and the other methods have spin only where it found one. Wavenumbers are with the slab held still, so by the reduced mass the stretch of a bond to one of its atoms is too low, by up to about half where that atom is much the lighter. Reactants and products are each at their lowest found, and apart, from runs that aren't among those timed here. Atoms count as bonded within 1.22 times the sum of their covalent radii plus 0.1 Å, and hollows of different stacking aren't told apart.", "search": "The learned potential PET-MAD began 18 scans and 40 guesses with the bonds half made, and refined the lowest, which it also tried at 24 other places. Another learned potential climbed from 32 copies of the lowest tops. DFT tried 1 of the lowest paths, and a lower one may exist. Moves between sites and conformers are taken to be faster than the step. One calculator jumped between all these structures, which is the likely cause of any warning on its trajectory's energy.", "known_errors": ["Against 15 barriers of small molecules on Ru, Rh, Ir and NiAl, derived from measurements (three are those of functionals that match molecular beams, one of them RPBE), the mean absolute error was 0.41 eV (46% of the mean size) in rev-vdW-DF2, 0.50 (55%) in r²SCAN+rVV10, 0.35 (39%) in optB88-vdW and 0.16 (18%) in RPBE. On average rev-vdW-DF2 put the 7 from the gas 0.56 eV (77%) too low, the 5 splittings on the surface 0.29 eV (31%) too low and the 3 recombinations 0.28 eV (22%) too high. In rev-vdW-DF2, 29 differences between them of over 0.2 eV (0.87 on average) were 58% off, and 86% had the right sign. So rev-vdW-DF2 missed our pass mark (0.2 eV and 25%, with differences under 50% off and 85% right in sign). RPBE met it. Trends between faces are barely tested. No measured case had a halogen, a precursor or a large ligand, or was on Mo or a silicide.", "A random 162 steps were searched again on PET-MAD alone, about three times as hard and from another seed. In rev-vdW-DF2 its top was over 0.1 eV lower (about 14% of a typical barrier) in 24, and that much higher in 11. Only 10 of the lower ones were converged saddles that lead to the products, and those were at most 0.5 eV lower.", "As a test of the program alone, VASP made r²SCAN+rVV10 single points on the same structures for 1099 steps of smaller fragments without spin. Its barriers differed from our DFT code's by a mean 0.004 eV (0.6% of their mean size), and by at most 0.03."], "outcome": "The top is a saddle that was converged on DFT's forces, with a negative curvature along its mode. DFT relaxations from its two sides gave the structures before and after it. Those could stop at 0.05 eV/Å, so either may be a shelf and no true minimum.", "top_above_the_reactants_eV": {"rev-vdW-DF2": 1.32, "r²SCAN+rVV10": 1.4, "optB88-vdW": 1.35, "RPBE": 1.38, "range": "0.08 eV, 6% of their mean size (0.08 eV without RPBE)"}, "reaction_energy_eV": {"rev-vdW-DF2": 0.78, "r²SCAN+rVV10": 0.84, "optB88-vdW": 0.77, "RPBE": 0.81, "range": "0.07 eV, 9% of their mean size (0.07 eV without RPBE)", "signs": "agree"}, "rates": {"about": "By transition-state theory, at kT/h over the highest in free energy of the top and the two sides, with no tunnelling, diffusion or count of equivalent paths. Where two fragments meet, a constant is per site, and is to be multiplied by both coverages. The adsorbate's atoms vibrate harmonically on a rigid slab, with imaginary modes and those under 50 cm⁻¹ raised to that, which understates the entropy of what is loosely bound.", "°C": [200, 300, 400], "forward": {"rev-vdW-DF2_zero_point_change_to_the_top_eV": -0.14, "rev-vdW-DF2_prefactor_over_the_top_at_300_°C_per_s": "5.6e+12", "log10_rate_constant_per_s": {"rev-vdW-DF2": [0.2, 2.4, 4.0], "r²SCAN+rVV10": [-0.8, 1.6, 3.3], "optB88-vdW": [-0.2, 2.1, 3.7], "RPBE": [-0.5, 1.9, 3.5], "range": [1.0, 0.8, 0.7], "range_without_RPBE": [1.0, 0.8, 0.7]}}, "backward": {"rev-vdW-DF2_zero_point_change_to_the_top_eV": -0.09, "rev-vdW-DF2_prefactor_over_the_top_at_300_°C_per_s": "4.7e+12", "log10_rate_constant_per_s": {"rev-vdW-DF2": [7.9, 8.7, 9.3], "r²SCAN+rVV10": [7.6, 8.5, 9.2], "optB88-vdW": [7.5, 8.4, 9.1], "RPBE": [7.6, 8.5, 9.1], "range": [0.4, 0.3, 0.2], "range_without_RPBE": [0.4, 0.3, 0.2]}}}, "in_rev-vdW-DF2": {"apart": {"NH2*": "N to 2 Al", "O*": "O to 2 Al", "NH*": "N to 3 Al", "OH*": "O to 2 Al"}, "along_the_path": {"before": {"eV_against_the_top_on_the_structures_mesh": -0.98, "parting_N1–H3_Å": 1.03, "forming_H3–O4_Å": 2.54, "bonded": "N to 2 Al; O to 2 Al"}, "top": {"eV_against_the_top_on_the_structures_mesh": 0.0, "parting_N1–H3_Å": 1.42, "forming_H3–O4_Å": 1.16, "bonded": "N to 2 Al; H to 1 Al; O to 2 Al"}, "after": {"eV_against_the_top_on_the_structures_mesh": -0.17, "parting_N1–H3_Å": 2.29, "forming_H3–O4_Å": 0.98, "bonded": "N to 2 Al; O to 2 Al"}}, "at_the_top": {"bonds_to_the_slab_Å": {"N1–Al(s)": [1.86, 1.96], "H3–Al(s)": [1.99], "O4–Al(s)": [1.78, 1.94]}, "own_bonds_Å": {"N1–H2": 1.02, "H3–O4": 1.16}, "bader_charge_e": -2.47, "bader_charges_e": {"N1": -1.8, "H2": 0.34, "H3": 0.54, "O4": -1.56}, "work_function_eV": {"clean": 4.22, "with_it": 4.25}, "largest_move_of_a_slab_atom_Å": 0.43, "wavenumbers_cm-1": "1115i 197 267 354 492 536 594 714 791 1267 1676 3400", "structure_Å": "N1 0.00 0.00 1.54; H2 -0.45 -0.54 2.29; H3 1.28 0.54 1.82; O4 2.38 0.44 1.45; Al(s) -0.99 0.64 0.10; Al(s) 1.34 -0.79 0.35; Al(s) 2.96 1.39 0.06"}}, "run_times": ["a search for a fragment's poses with the learned potential PET-MAD (87 atoms): 81 s on 16 vCPUs (AMD EPYC).", "a search for a step's saddles with the learned potential PET-MAD (88 atoms): 818 s on 16 vCPUs (AMD EPYC).", "rev-vdW-DF2 search for a saddle and its ends in our DFT code, with the learned potential PET-MAD choosing the steps, 2 runs (88 atoms): 155 to 515 s each on 16 vCPUs (Intel Xeon).", "rev-vdW-DF2 relaxation of a slab in our DFT code (84 atoms): 53 s on 16 vCPUs (Intel Xeon).", "rev-vdW-DF2 single point on a slab in our DFT code, with a search for lower electronic states, 3 runs (84 to 88 atoms): 25 to 516 s each on 16 vCPUs (AMD EPYC, Intel Xeon).", "r²SCAN+rVV10 single point on a slab in our DFT code, with a search for lower electronic states, 2 runs (84 to 88 atoms): 160 to 214 s each on 16 vCPUs (Intel Xeon).", "optB88-vdW single point on a slab in our DFT code, with a search for lower electronic states, 2 runs (84 to 88 atoms): 37 to 43 s each on 16 vCPUs (AMD EPYC).", "RPBE single point on a slab in our DFT code, with a search for lower electronic states, 2 runs (84 to 88 atoms): 58 to 72 s each on 16 vCPUs (Intel Xeon).", "searches for saddles and their ends with a learned potential, and not DFT (88 atoms): 9 s on one shared H100.", "rev-vdW-DF2 force constants of an adsorbate by finite differences in our DFT code (88 atoms): 691 s on 16 vCPUs (Intel Xeon)."]}